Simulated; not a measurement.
{"layers_of": "CH3O", "formula": "CH3O", "series": "Only the coverage changes.", "face": "tetragonal MoSi₂(110)", "about": "Part of a network of reactions for the thermal atomic layer deposition of MoSi2 on itself. The slab was cut from the crystal at rev-vdW-DF2's lattice (a = 3.215, c = 7.867 Å), and is 6.8 Å thick, with its lowest 50% of atoms held and Mo and Si outermost. In rev-vdW-DF2 its surface energy is 8% above that of the lowest face that was tried, (112), at chemical potentials midway between those of the film's equilibria with its two neighbouring solids. In rev-vdW-DF2's tests of this slab with Cl, CO and an adatom, a finer k-mesh than the energies' moved an energy of adsorption by up to 0.005 eV (0.2%), a wider cell (where the site was the same) by 0.007 eV (0.3%), and more held layers by 0.04 eV (2.1%), where the percentages are of those energies' mean size. The film is taken to be this form of the crystal, though it may grow in another, or be amorphous.", "method": "Plane-wave PAW DFT in our DFT code. rev-vdW-DF2 made the structures and vibrations, from starts that learned potentials proposed, and r²SCAN+rVV10, optB88-vdW and RPBE are single points on those structures. optB88-vdW is close kin to rev-vdW-DF2, so their agreement shows little. RPBE has no dispersion, so it binds large fragments too weakly, to the slab and to each other. A star marks what is adsorbed. Energies are electronic, with no zero-point energy unless they say so. PET-MAD ran with D3 dispersion. The slab is Mo28Si56, with its lowest 42 atoms held, in a cell of 1.25 nm² by 25 Å, with a dipole correction. Its k-mesh is 2×2 shifted for structures and 3×3 for energies, which are extrapolated from a Gaussian smearing of 0.2 eV. Each energy had a search for lower electronic states. rev-vdW-DF2's also tested for a magnet, and the other methods have spin only where it found one. Each layer is the lowest that was found with every copy whole and touching the slab, and with no atom of the slab over about 1.8 Å from its site. It has to repeat with the cell, so an order that doesn't fit is missed. Copies may not come within bonding distance, of about 1.25 single bonds, except by metal, Si or B atoms, or as bare P. Nothing here tests a layer against breaking up, or against a compound of the film.", "known_errors": ["Against 9 binding energies of H, O and small molecules on Ru, Rh and Ir, derived from measurements, the mean absolute error was 0.33 eV (29% of the mean size) in rev-vdW-DF2, 0.49 (43%) in r²SCAN+rVV10, 0.33 (29%) in optB88-vdW and 0.29 (25%) in RPBE. In rev-vdW-DF2, all of them were too strong. RPBE's error is mostly that of NH₃ and two alkanes, which it binds too weakly or not at all. In rev-vdW-DF2, 7 differences between them of over 0.2 eV (0.61 on average) were 25% off, and 100% had the right sign. So rev-vdW-DF2 missed our pass mark (0.2 eV and 25%, with differences under 50% off and 85% right in sign). Trends between faces are barely tested. No measured case had a halogen, a precursor or a large ligand, or was on Mo or a compound.", "Against the 7 densest layers seen in vacuum on Ru and Rh, the mean absolute error was 0.10 of a layer (17% of the mean size) in rev-vdW-DF2, 0.14 (23%) in r²SCAN+rVV10, 0.10 (17%) in optB88-vdW and 0.08 (14%) in RPBE. Ours end where one more molecule binds by under 30 kT, partly at assumed temperatures, and Cl's and Br's were 56% and 31% too dense in rev-vdW-DF2, though slow sticking may limit the measured ones. Against 2 measured falls of binding with coverage on Ru, the mean absolute error was 0.18 eV (41% of the mean size) in rev-vdW-DF2, 0.15 (34%) in r²SCAN+rVV10, 0.18 (40%) in optB88-vdW and 0.07 (16%) in RPBE. So rev-vdW-DF2 met our pass mark (20% in the layers, and 0.2 eV and 50% in the falls). No measured case was of a large ligand, or on Mo or a compound.", "For 42 random fragments and faces, a search twice as long from another seed differed by 0.010 eV a copy on average over 216 counts (4% of their mean change with coverage), and 0.24 at worst, where no atom of the slab had moved by over 0.8 Å. Where one had, it was 0.037 eV a copy on average over 69 counts (11% of their mean change with coverage), and 0.23 at worst.", "In 54 random cases with no spin in the narrower cells, VASP's r²SCAN+rVV10 gave the changes in a copy's mean energy with coverage within 0.011 eV of this program's on average (2.4% of their mean size), and 0.05 eV at worst."], "search": "At each count the learned potential PET-MAD began 48 to 128 relaxations, of ordered and random arrangements and of changes to the lowest. Another learned potential also ranked the lowest, with short anneals. DFT relaxed up to 5 of each count, and a lower one may exist.", "reaction": "CH4(g) + H2O(g) → CH3O* + 1.5 H2(g)", "how_to_read": "A further copy's energy is the mean for those added since the row before. Structures have z from the clean slab's highest atom, and leave out H. Distances between copies leave out H. Only the last listed copy vibrates, with everything else still, and it needn't be a typical one.", "clean_face_in_rev-vdW-DF2": {"sides_Å": [[12.02, 0.0], [-6.0, 10.42]], "repeats_of_its_smallest_cell": 7, "work_function_eV": 4.45, "highest_atoms_Å": "Si -1.30 7.20 -2.26; Si -4.73 10.17 -2.26; Si 2.13 4.22 -2.26; Si 2.99 8.68 -2.26; Si 5.56 1.24 -2.26; Si 6.42 5.71 -2.26; Si 9.86 2.73 -2.26; Si 0.45 9.17 -2.26; Si 3.02 1.73 -2.26; Si 3.88 6.20 -2.26; Si 10.75 0.25 -2.26; Si 7.31 3.22 -2.26; Si -3.84 7.69 -2.26; Si -0.41 4.71 -2.26; Mo -2.14 9.67 -2.31; Mo 0.43 2.23 -2.31; Mo 1.29 6.70 -2.31; Mo 8.16 0.74 -2.31; Mo 4.72 3.72 -2.31; Mo 5.58 8.19 -2.31; Mo -3.00 5.21 -2.31; Si -0.90 9.43 0.00; Si 1.68 1.99 0.00; Si 2.54 6.45 0.00; Si 9.40 0.50 0.00; Si 5.97 3.48 0.00; Si 6.83 7.94 0.00; Si -1.76 4.97 0.00; Si 0.04 6.94 0.00; Si -3.39 9.92 0.00; Si 3.48 3.96 0.00; Si 4.34 8.43 0.00; Si 6.91 0.99 0.00; Si 7.77 5.45 0.00; Si -0.82 2.48 0.00; Mo -2.57 7.44 -0.11; Mo 0.00 0.00 -0.11; Mo 0.86 4.46 -0.11; Mo 1.72 8.93 -0.11; Mo 4.29 1.49 -0.11; Mo 5.15 5.95 -0.11; Mo 8.59 2.98 -0.11"}, "layers": [{"copies": 1, "per_nm²": 0.8, "each_further_copy_eV": {"rev-vdW-DF2": 0.2, "r²SCAN+rVV10": 0.29, "optB88-vdW": 0.1, "RPBE": 0.97, "range": "0.87 eV, 223% of their mean size (0.19 eV without RPBE)", "signs": "agree"}, "in_rev-vdW-DF2": {"copies_by_their_bonds": {"O to 1 Mo and 1 Si": 1}, "bonds_to_the_slab_Å": {"O–Mo": "2.30", "O–Si": "1.79"}, "mean_bader_charge_e": -0.79, "work_function_eV": 4.14, "largest_move_of_a_slab_atom_Å": 0.22, "the_last_copy's_wavenumbers_cm-1": "105 118 129 255 291 397 968 1113 1136 1399 1425 1430 2904 2981 3020", "structure_Å": "C 4.38 3.26 2.80; O 3.66 2.98 1.58"}}, {"copies": 3, "per_nm²": 2.4, "each_further_copy_eV": {"rev-vdW-DF2": 0.24, "r²SCAN+rVV10": 0.35, "optB88-vdW": 0.13, "RPBE": 1.01, "range": "0.88 eV, 203% of their mean size (0.22 eV without RPBE)", "signs": "agree"}, "mean_of_all_copies_eV": {"rev-vdW-DF2": 0.23, "r²SCAN+rVV10": 0.33, "optB88-vdW": 0.12, "RPBE": 1.0}, "in_rev-vdW-DF2": {"copies_by_their_bonds": {"O to 1 Mo and 1 Si": 3}, "bonds_to_the_slab_Å": {"O–Mo": "2.33 to 2.35", "O–Si": "1.79 to 1.80"}, "to_the_nearest_other_copy_Å": "4.36 to 4.49", "mean_bader_charge_e": -0.8, "work_function_eV": 3.7, "largest_move_of_a_slab_atom_Å": 0.25, "the_last_copy's_wavenumbers_cm-1": "103 125 135 253 289 393 973 1115 1135 1397 1423 1431 2895 2968 3006", "structure_Å": "C 8.63 4.77 2.82; O 7.90 4.52 1.60; C -1.98 9.14 2.82; O -1.40 8.62 1.62; C 8.31 0.19 2.80; O 8.87 -0.31 1.58"}}, {"copies": 5, "per_nm²": 4.0, "each_further_copy_eV": {"rev-vdW-DF2": 0.37, "r²SCAN+rVV10": 0.49, "optB88-vdW": 0.26, "RPBE": 1.21, "range": "0.95 eV, 163% of their mean size (0.23 eV without RPBE)", "signs": "agree"}, "mean_of_all_copies_eV": {"rev-vdW-DF2": 0.28, "r²SCAN+rVV10": 0.39, "optB88-vdW": 0.18, "RPBE": 1.08}, "in_rev-vdW-DF2": {"copies_by_their_bonds": {"O to 1 Mo and 1 Si": 3, "O to 1 Mo": 2}, "bonds_to_the_slab_Å": {"O–Mo": "1.94 to 2.33", "O–Si": "1.79 to 1.80"}, "to_the_nearest_other_copy_Å": "2.98 to 3.92", "mean_bader_charge_e": -0.68, "work_function_eV": 3.61, "largest_move_of_a_slab_atom_Å": 0.23, "the_last_copy_is_bonded": "O to 1 Mo and 1 Si", "the_last_copy's_wavenumbers_cm-1": "111 158 181 253 284 394 969 1117 1134 1406 1410 1427 2910 2989 3012", "structure_Å": "C 7.53 3.46 2.99; O 8.49 3.12 2.03; C -1.75 5.97 2.73; O -2.36 5.80 1.44; C 1.92 4.80 2.93; O 0.87 4.54 2.04; C 5.23 7.66 2.82; O 4.51 7.42 1.60; C 12.53 1.61 2.78; O 13.18 1.14 1.59"}}, {"copies": 7, "per_nm²": 5.6, "each_further_copy_eV": {"rev-vdW-DF2": 0.43, "r²SCAN+rVV10": 0.55, "optB88-vdW": 0.29, "RPBE": 1.27, "range": "0.98 eV, 154% of their mean size (0.26 eV without RPBE)", "signs": "agree"}, "mean_of_all_copies_eV": {"rev-vdW-DF2": 0.33, "r²SCAN+rVV10": 0.44, "optB88-vdW": 0.21, "RPBE": 1.14}, "in_rev-vdW-DF2": {"copies_by_their_bonds": {"O to 1 Mo and 1 Si": 4, "O to 1 Mo": 3}, "bonds_to_the_slab_Å": {"O–Mo": "1.98 to 2.37", "O–Si": "1.78 to 1.80"}, "to_the_nearest_other_copy_Å": "3.03 to 3.69", "mean_bader_charge_e": -0.68, "work_function_eV": 3.58, "largest_move_of_a_slab_atom_Å": 0.26, "the_last_copy_is_bonded": "O to 1 Mo and 1 Si", "the_last_copy's_wavenumbers_cm-1": "105 124 150 252 289 400 980 1116 1134 1395 1421 1429 2887 2957 2998", "structure_Å": "C 10.93 1.37 2.79; O 11.69 1.61 1.60; C 7.62 3.67 2.87; O 8.55 3.09 2.01; C 2.02 4.56 2.92; O 0.96 4.44 2.02; C -1.54 6.09 2.76; O -2.25 5.83 1.54; C 3.26 0.96 2.94; O 4.19 1.47 2.04; C 0.68 10.25 2.75; O 1.41 10.56 1.55; C 5.68 7.56 2.85; O 6.29 7.05 1.65"}}, {"copies": 8, "per_nm²": 6.4, "each_further_copy_eV": {"rev-vdW-DF2": 0.67, "r²SCAN+rVV10": 0.79, "optB88-vdW": 0.53, "RPBE": 1.66, "range": "1.13 eV, 124% of their mean size (0.26 eV without RPBE)", "signs": "agree"}, "mean_of_all_copies_eV": {"rev-vdW-DF2": 0.37, "r²SCAN+rVV10": 0.48, "optB88-vdW": 0.25, "RPBE": 1.2}, "in_rev-vdW-DF2": {"copies_by_their_bonds": {"O to 1 Mo and 1 Si": 4, "O to 1 Mo": 4}, "bonds_to_the_slab_Å": {"O–Mo": "1.99 to 2.40", "O–Si": "1.76 to 1.79"}, "to_the_nearest_other_copy_Å": "2.89 to 3.06", "mean_bader_charge_e": -0.66, "work_function_eV": 3.63, "largest_move_of_a_slab_atom_Å": 0.34, "the_last_copy_is_bonded": "O to 1 Mo", "the_last_copy's_wavenumbers_cm-1": "105 114 153 208 231 415 1046 1101 1134 1400 1417 1422 2814 2872 2915", "structure_Å": "C -1.31 1.10 2.85; O -1.52 0.20 1.75; C 1.21 5.28 2.98; O 0.64 4.46 2.01; C 5.86 4.26 2.80; O 5.36 4.25 1.46; C -3.11 8.50 2.91; O -2.54 7.58 2.03; C 0.75 9.65 2.85; O 1.70 9.03 2.03; C -2.61 4.64 2.88; O -2.28 4.14 1.58; C 4.28 7.57 2.79; O 4.90 7.65 1.49; C 3.31 2.02 2.89; O 4.31 1.61 2.00"}}, {"copies": 9, "per_nm²": 7.2, "each_further_copy_eV": {"rev-vdW-DF2": 0.63, "r²SCAN+rVV10": 0.66, "optB88-vdW": 0.48, "RPBE": 1.73, "range": "1.25 eV, 143% of their mean size (0.18 eV without RPBE)", "signs": "agree"}, "mean_of_all_copies_eV": {"rev-vdW-DF2": 0.4, "r²SCAN+rVV10": 0.5, "optB88-vdW": 0.28, "RPBE": 1.26}, "in_rev-vdW-DF2": {"copies_by_their_bonds": {"O to 1 Mo and 1 Si": 5, "O to 1 Mo": 4}, "bonds_to_the_slab_Å": {"O–Mo": "2.00 to 2.43", "O–Si": "1.76 to 1.80"}, "to_the_nearest_other_copy_Å": "2.89 to 3.08", "mean_bader_charge_e": -0.68, "work_function_eV": 3.51, "largest_move_of_a_slab_atom_Å": 0.22, "the_last_copy_is_bonded": "O to 1 Mo and 1 Si", "the_last_copy's_wavenumbers_cm-1": "117 161 191 254 272 410 975 1119 1134 1409 1412 1419 2892 2968 3005", "structure_Å": "C 8.31 1.05 2.76; O 9.12 1.43 1.64; C 1.93 4.78 2.89; O 0.90 4.43 2.02; C -3.70 7.64 2.83; O -2.64 7.32 1.98; C 4.16 7.74 2.87; O 4.78 7.60 1.58; C 3.50 1.25 2.94; O 4.51 1.46 1.99; C -2.00 4.24 2.76; O -2.53 4.48 1.45; C -0.01 0.87 3.02; O 0.08 -0.11 2.02; C 6.17 4.37 2.82; O 5.45 4.27 1.59; C 0.06 8.26 2.81; O 0.73 7.65 1.70"}}, {"copies": 12, "per_nm²": 9.6, "mean_of_all_copies_eV": {"rev-vdW-DF2": 0.54, "r²SCAN+rVV10": 0.6, "optB88-vdW": 0.38, "RPBE": 1.52}, "in_rev-vdW-DF2": {"copies_by_their_bonds": {"O to 1 Mo and 1 Si": 9, "O to 1 Si": 2, "O to 1 Mo": 1}, "bonds_to_the_slab_Å": {"O–Mo": "2.02 to 2.41", "O–Si": "1.71 to 1.84"}, "to_the_nearest_other_copy_Å": "2.57 to 2.86", "mean_bader_charge_e": -0.77, "work_function_eV": 2.89, "largest_move_of_a_slab_atom_Å": 1.3, "the_last_copy_is_bonded": "O to 1 Si", "the_last_copy's_wavenumbers_cm-1": "150 173 194 258 302 485 1066 1134 1148 1421 1444 1452 2874 2915 2938", "structure_Å": "C 8.80 4.85 2.62; O 9.59 4.21 1.61; C 5.94 6.95 2.89; O 5.32 6.09 1.99; C 5.21 10.35 3.46; O 4.91 10.11 2.08; C 2.58 8.48 3.16; O 2.33 9.44 2.14; C 5.24 3.21 2.91; O 5.52 2.72 1.60; C 0.15 3.17 2.68; O 1.20 3.15 1.69; C 2.68 5.23 2.64; O 1.94 5.86 1.60; C 8.64 1.79 3.09; O 8.99 1.53 1.72; C -0.37 10.44 2.55; O -1.21 10.24 1.41; C -0.38 6.67 3.40; O -0.27 7.39 2.20; C -3.11 8.70 2.91; O -3.28 8.73 1.51; C 2.36 1.36 4.00; O 1.89 0.90 2.76"}}, {"copies": 14, "per_nm²": 11.2, "mean_of_all_copies_eV": {"rev-vdW-DF2": 0.79, "r²SCAN+rVV10": 0.84, "optB88-vdW": 0.64, "RPBE": 1.85}, "in_rev-vdW-DF2": {"copies_by_their_bonds": {"O to 1 Mo and 1 Si": 9, "O to 1 Si": 3, "O to 1 Mo": 1, "H to 1 Mo; O to 1 Mo and 1 Si": 1}, "bonds_to_the_slab_Å": {"H–Mo": "2.06", "O–Mo": "2.04 to 2.36", "O–Si": "1.70 to 1.82"}, "to_the_nearest_other_copy_Å": "2.52 to 2.90", "mean_bader_charge_e": -0.77, "work_function_eV": 2.82, "largest_move_of_a_slab_atom_Å": 1.39, "the_last_copy_is_bonded": "O to 1 Si", "the_last_copy's_wavenumbers_cm-1": "231 237 256 265 311 424 1079 1107 1131 1413 1435 1466 2859 3028 3101", "structure_Å": "C -2.57 10.18 2.88; O -2.84 10.70 1.58; C 3.37 8.51 3.41; O 4.27 8.30 2.36; C 1.56 5.85 2.88; O 1.96 5.67 1.52; C -1.94 6.58 3.15; O -2.10 6.11 1.80; C 9.83 1.39 2.57; O 9.03 1.24 1.41; C 4.68 2.54 2.99; O 4.88 2.84 1.60; C 7.30 7.33 2.83; O 7.72 7.98 1.62; C -1.10 3.87 4.24; O -1.07 4.04 2.86; C 4.63 5.39 2.99; O 5.63 5.28 1.99; C 1.31 2.54 2.79; O 1.61 2.91 1.45; C 12.25 -0.24 3.36; O 12.22 0.07 2.02; C 7.77 3.99 3.33; O 7.39 3.36 2.11; C -0.04 8.33 2.04; O -1.18 8.77 1.33; C 7.00 0.62 3.31; O 6.42 0.63 2.04"}}, {"copies": 15, "per_nm²": 12.0, "mean_of_all_copies_eV": {"rev-vdW-DF2": 0.97, "r²SCAN+rVV10": 1.0, "optB88-vdW": 0.82, "RPBE": 2.07}, "in_rev-vdW-DF2": {"copies_by_their_bonds": {"O to 1 Mo and 1 Si": 12, "O to 1 Si": 2, "O to 1 Mo": 1}, "bonds_to_the_slab_Å": {"O–Mo": "2.15 to 2.44", "O–Si": "1.71 to 1.83"}, "to_the_nearest_other_copy_Å": "2.40 to 2.62", "mean_bader_charge_e": -0.78, "work_function_eV": 2.74, "largest_move_of_a_slab_atom_Å": 1.36, "the_last_copy_is_bonded": "O to 1 Mo and 1 Si", "the_last_copy's_wavenumbers_cm-1": "251 267 309 360 493 561 973 1095 1138 1401 1453 1493 3031 3090 3147", "structure_Å": "C -1.14 2.74 4.12; O -1.05 3.33 2.85; C 0.80 1.26 2.70; O -0.23 1.22 1.70; C 4.59 5.72 3.48; O 4.20 6.02 2.14; C 3.81 0.94 3.73; O 3.83 0.81 2.36; C 8.37 4.09 3.14; O 8.26 4.40 1.75; C -0.31 9.30 2.92; O 0.05 9.59 1.58; C 7.45 6.66 4.17; O 7.16 6.37 2.83; C 6.46 2.18 2.37; O 7.30 1.84 1.27; C -3.57 8.85 2.55; O -2.89 9.04 1.33; C 8.94 0.41 2.59; O 8.86 -0.04 1.25; C 5.24 8.67 2.58; O 4.90 9.14 1.29; C 1.35 4.81 3.63; O 1.51 5.23 2.27; C 3.58 3.28 2.42; O 4.23 3.24 1.16; C -1.20 6.30 2.62; O -0.92 7.16 1.53; C 2.17 7.79 3.22; O 2.25 7.66 1.80"}}, {"copies": 16, "per_nm²": 12.8, "mean_of_all_copies_eV": {"rev-vdW-DF2": 1.41, "r²SCAN+rVV10": 1.48, "optB88-vdW": 1.26, "RPBE": 2.54}, "in_rev-vdW-DF2": {"copies_by_their_bonds": {"O to 1 Mo and 1 Si": 7, "O to 1 Si": 5, "O to 1 Mo": 3, "O to 1 Mo and 2 Si": 1}, "bonds_to_the_slab_Å": {"O–Mo": "1.99 to 2.31", "O–Si": "1.68 to 1.99"}, "to_the_nearest_other_copy_Å": "2.39 to 2.66", "mean_bader_charge_e": -0.75, "work_function_eV": 3.08, "largest_move_of_a_slab_atom_Å": 1.45, "the_last_copy_is_bonded": "O to 1 Si", "the_last_copy's_wavenumbers_cm-1": "251 275 302 369 417 487 1039 1110 1148 1428 1474 1480 2959 2983 3146", "structure_Å": "C 1.14 9.66 2.83; O 1.88 8.86 1.98; C -4.04 8.04 2.80; O -3.62 7.07 1.84; C -0.74 2.73 2.36; O -1.62 3.32 1.37; C 1.90 6.57 3.33; O 2.87 6.37 2.33; C 4.13 8.39 3.73; O 4.68 8.30 2.44; C 4.46 3.63 4.37; O 4.40 3.75 2.98; C 8.60 4.73 3.00; O 8.20 4.54 1.64; C 4.69 0.66 3.33; O 5.08 1.10 2.07; C 5.76 6.01 3.40; O 6.08 5.91 2.02; C -0.91 5.47 4.04; O -0.72 5.30 2.66; C 1.79 3.79 3.28; O 2.11 3.90 1.89; C -5.84 10.43 3.29; O -5.65 10.29 1.93; C 2.39 1.09 2.25; O 2.97 0.24 1.27; C -1.04 7.99 2.56; O -1.51 8.72 1.43; C 6.95 2.46 2.75; O 7.53 1.83 1.61; C 9.40 1.15 3.55; O 9.63 0.48 2.33"}}], "denser_layers": "The search stopped once further copies bound over 3.5 eV more weakly than a lone one on PET-MAD. ", "lower_structures": ["In rev-vdW-DF2, with 14 in the cell, a start in which one of the slab's atoms left its site ended 0.91 eV a cell lower, so that layer is at best metastable.", "In rev-vdW-DF2, with 16 in the cell, a start in which one of the slab's atoms left its site ended 3.17 eV a cell lower, so that layer is at best metastable."], "whether_the_methods_agree_on_further_copies": {"margin_eV": 0.05, "on_each_member's_sign": {"agree": 6, "disagree": 0}, "on_each_pair's_order": {"agree": 12, "disagree": 1, "too_close_to_tell": 2}}, "doubts": ["Some of these results are doubtful; see the notes after them."], "notes_on_the_results": {"doubts": ["With 12, 14, 15, 16 in the cell, atoms of the slab move by up to 1.4 Å, which the listed structures don't show. So those energies include a lifting of atoms or a rebuilding of the face, which wasn't searched for itself. They can lie several eV a cell above the lowest, so no further copy's energy is listed between such a row and the next."]}, "run_times": ["a search for a fragment's layers with the learned potential PET-MAD (164 atoms): 6,156 s on 16 vCPUs (AMD EPYC).", "anneals by molecular dynamics, and relaxations with a learned potential, and not DFT, 10 runs (89 to 164 atoms): 100 to 157 s each on one shared H100.", "relaxations with a learned potential, and not DFT, 10 runs (89 to 164 atoms): 1 to 8 s each on one shared H100.", "rev-vdW-DF2 relaxation of a slab in our DFT code, 43 runs (84 to 164 atoms): 23 to 1,471 s each on 16 vCPUs (AMD EPYC, Intel Xeon).", "rev-vdW-DF2 single point on a slab in our DFT code, with a search for lower electronic states, 12 runs (84 to 164 atoms): 23 to 997 s each on 16 vCPUs (AMD EPYC, Intel Xeon).", "r²SCAN+rVV10 single point on a slab in our DFT code, with a search for lower electronic states, 11 runs (84 to 164 atoms): 89 to 482 s each on 16 vCPUs (AMD EPYC, Intel Xeon).", "optB88-vdW single point on a slab in our DFT code, with a search for lower electronic states, 11 runs (84 to 164 atoms): 34 to 595 s each on 16 vCPUs (AMD EPYC, Intel Xeon).", "RPBE single point on a slab in our DFT code, with a search for lower electronic states, 11 runs (84 to 164 atoms): 36 to 191 s each on 16 vCPUs (AMD EPYC, Intel Xeon).", "rev-vdW-DF2 force constants of an adsorbate by finite differences in our DFT code, 10 runs (89 to 164 atoms): 506 to 2,030 s each on 16 vCPUs (AMD EPYC, Intel Xeon)."]}